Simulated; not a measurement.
{"formula": "AgZn11Ga17", "space_group": "Cm", "property": "Bader charges", "method": {"name": "r²SCAN, with Bader's analysis of the density", "program": "our DFT code", "known_error": "In our tests on over 100 crystals, our DFT code's and VASP's mean charges of an element differed by 0.01 e in the median, and by about 0.3 e at most, in perchlorates, where our DFT code's match a calculation with all the electrons."}, "notes": ["Sites are numbered by element in the order of the structure's list, and are given only where an element's atoms differ by 0.05 e or more.", "A Bader charge is not an oxidation state: in a salt it's usually smaller, and in an alloy it also counts how the atoms share the space.", "Our own script averages the atoms' charges, and gives any maximum of the density on a bond between two like atoms of a non-metal or metalloid to those atoms.", "Electrons between the atoms, as in an electride, count as an atom's unless the density has a maximum there."], "caution": "The crystal's structure or ground state is in some doubt; see the notes after the results.", "structure": {"cell": {"a": 9.995, "b": 13.836, "c": 8.741, "beta": 126.39}, "sites": [["Ag", "2a", 0.0023, 0, -0.0134], ["Zn", "2a", 0.1929, 0, 0.3924], ["Zn", "4b", 0.0151, 0.4028, 0.1931], ["Zn", "4b", 0.094, 0.097, 0.58], ["Zn", "4b", 0.1163, 0.316, 0.9925], ["Zn", "4b", 0.2084, 0.4014, 0.755], ["Zn", "4b", 0.3, 0.3086, 0.3788], ["Ga", "2a", 0.2249, 0, 0.9205], ["Ga", "2a", 0.4265, 0, 0.8235], ["Ga", "2a", 0.4836, 0, 0.4446], ["Ga", "2a", 0.8063, 0, 0.361], ["Ga", "2a", 0.7466, 0, 0.0321], ["Ga", "4b", 0.0969, 0.2829, 0.4797], ["Ga", "4b", 0.2489, 0.1443, 0.1913], ["Ga", "4b", 0.3003, 0.2109, 0.8908], ["Ga", "4b", 0.3795, 0.1558, 0.601], ["Ga", "4b", 0.4717, 0.3417, 0.7732], ["Ga", "4b", 0.4587, 0.3519, 0.1924]], "relaxed_in": "r²SCAN", "starting_structure": "a calculated one from the Alexandria database"}, "values": {"mean_charges_e": {"Ag": -0.33, "Zn": 0.01, "Ga": 0.01}, "charges_of_unlike_sites_e": {"Zn1": 0.02, "Zn2": 0.0, "Zn3": -0.02, "Zn4": 0.04, "Zn5": 0.03, "Zn6": 0.0, "Ga1": 0.03, "Ga2": 0.09, "Ga3": 0.01, "Ga4": 0.04, "Ga5": -0.2, "Ga6": 0.01, "Ga7": 0.02, "Ga8": -0.01, "Ga9": -0.03, "Ga10": 0.06, "Ga11": 0.07}, "mean_basin_volumes_Å3": {"Ag": 18.8, "Zn": 15.3, "Ga": 17.6}}, "ground_state": {"method": "r²SCAN", "program": "our DFT code", "energy_above_hull_meV_per_atom": 104, "magnetic_order": "none"}, "notes_on_the_results": {"notes": ["The remaining notes are on the crystal's structure and ground state.", "The crystal's relaxation moved far from the starting structure."]}, "run_times": {"this_property": ["Our DFT code, r²SCAN single point with Bader charges (29 atoms, 192 k-points): 2.5 min on 16 vCPUs (Intel Xeon)."]}}